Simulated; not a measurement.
{"formula": "Yb2Ti2O7", "space_group": "Fd-3m", "property": "relaxed structure and ground state", "method": {"name": "LAK", "program": "VASP 6.6.1", "in_general": "The crystal is relaxed with density functional theory in VASP, a plane-wave PAW code, using LAK, a meta-GGA functional, with spin. DFT starts from a learned potential's guess (PET-MAD or PET-OMat) where that lies near the starting structure, and from the starting structure too where the guess goes far. A few collinear magnetic orders are tried wherever a moment survives, and the relaxation keeps the starting symmetry unless such an order lowers it. All this is at 0 K, for perfectly ordered crystals, without zero-point energy, spin–orbit coupling, a Hubbard U or long-range dispersion forces. VASP gives the energies, forces and stresses, and our own optimiser moves the atoms and the cell, with the stress corrected for the finite cutoff."}, "notes": ["Yb's 4f electrons are in the valence. Functionals often place such levels poorly, and we haven't tested LAK on them."], "caution": "Some of these results are doubtful; see the notes after them.", "values": {"volume_Å3_per_atom": 11.68, "density_g_per_cm3": 7.15, "formation_energy_eV_per_atom": -3.485, "band_gap_eV": 0.91, "least_direct_gap_eV": 0.91, "magnetic_order": "ferromagnetic", "net_spin_moment_μB_per_formula_unit": 2.0, "largest_atomic_spin_moment_μB": 0.92}, "structure": {"origin_choice": 2, "cell": {"a": 10.093}, "sites": [["Yb", "16c", 0, 0, 0], ["Ti", "16d", 0.5, 0.5, 0.5], ["O", "8a", 0.125, 0.125, 0.125], ["O", "48f", 0.4189, 0.125, 0.125]], "relaxed_in": "LAK", "starting_structure": "a measured one from the Crystallography Open Database", "before_relaxation": {"space_group": "Fd-3m", "origin_choice": 2, "cell": {"a": 10.034}, "sites": [["Yb", "16c", 0, 0, 0], ["Ti", "16d", 0.5, 0.5, 0.5], ["O", "8a", 0.125, 0.125, 0.125], ["O", "48f", 0.419, 0.125, 0.125]]}}, "measured": ["Measured at 293 K: a = 10.034 Å (Uno et al., Journal of the Ceramic Society of Japan 126, 341, 2018; COD 1549366). The relaxed volume is 1.8% larger. In the measured cell, the relaxed fractional coordinates put every atom within 0.01 Å of its measured place."], "notes_on_the_results": {"notes": ["Relaxed Yb₂Ti₂O₇: space group Fd-3m, 22 atoms in the primitive cell, 11.68 Å³ per atom, 7.15 g/cm³", "Neighbours: Yb has 8 O (2 at 2.19 and 6 at 2.47 Å, the nearest two 180° apart). Ti has 6 O at 1.96 Å [TiO₆ octahedron, angles 83 to 97°]. O1 has 4 Yb at 2.19 Å. O2 has 2 Ti at 1.96 Å (131° apart) and 2 Yb at 2.47 Å. The shortest Yb–Yb distance is 3.57 Å, Yb–Ti 3.57 Å and Ti–Ti 3.57 Å.", "Formation energy: −3.485 eV per atom, from fcc Yb (space group Fm-3m), ω-Ti (space group P6/mmm, ferrimagnetic in LAK, unlike the real metal; LAK puts this form 16 meV per atom lower than hcp Ti) and O₂ molecules.", "Magnetism: undecided, since the lowest states are too close to rank with confidence. One has opposed spins and no net moment, and the results here are for another, which is ferromagnetic, with a net moment of 2.00 μB per formula unit (μ₀M = 0.181 T). The moments within atomic spheres, whose radii are about 0.4 of each atom's shortest bond and so grow with it, are Yb 0.92, O1 0.05 μB.", "This is the lowest state found from four collinear starts. On the structure relaxed from parallel spins, rougher runs with fewer k-points give the states these energies in meV per Yb, by the share of Yb–Yb pairs that are opposed: 1/3 at 3.57 Å, −1.4; parallel, 0; 2/3 at 3.57 Å, +1.2; no moments, +723. With the full k-points, and relaxed only where that promised a gain, the best other state lies 0.1 meV per Yb higher. The gap depends on the order: in LAK and on the same k-points, the other state, with opposed spins and no net moment, has a gap that is 0.06 eV wider. In the list, the state at +723 is a metal.", "Band gap (LAK): 0.91 eV, direct, at Γ. Both edges belong to the minority spin."]}, "run_times": {"this_calculation": ["VASP, LAK single point, 7 runs (22 atoms): from 7.3 min (4×4×4 k-mesh, light settings) to 4.6 h (128 k-points, spin-polarised) on 4 vCPUs, summing to 16 h.", "VASP, LAK single point, 3 runs (spin-polarised): from 3.9 h (22 atoms, 108 k-points) to 6.0 h (44 atoms, 32 k-points, light settings) on 16 vCPUs (AMD EPYC), summing to 15 h.", "The learned potential PET-OMat, finite-difference Hessian to precondition DFT's relaxation (22 atoms): 10 s on 4 vCPUs (AMD EPYC).", "VASP, LAK relaxation (22 atoms, 4×4×4 k-mesh, spin-polarised, 13 steps): 1.7 h on 16 vCPUs (AMD EPYC).", "VASP, LAK single point with band energies (22 atoms, 108 k-points, bands at 38 k-points, spin-polarised): 99 min on 16 vCPUs (AMD EPYC).", "Together these used 349 vCPU-hours."]}}